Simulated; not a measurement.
{"material": "amorphous Si₇₈Al₂₂ oxynitride with 21% N", "nominal_atomic_percent": {"Al": 8.12, "N": 13.25, "O": 49.85, "Si": 28.78}, "how_its_cells_were_made": "The learned potential PET-MAD-S 1.6 cooled 6 melts of about 101 atoms (starting temperature 3800 to 4400 K) at 83 to 96 K/ps, with its pressure corrected to DFT's, to 45% of their starting temperature, and then to 300 K in a few ps. VASP, in r²SCAN+rVV10 without spin, then relaxed each glass's atoms and volume at 0 K. Springs kept the hot anions from pairing. So fast a quench leaves more disorder than a real glass has, and the composition may really crystallise or unmix.", "cell": "Number 2 of 6. One cell's values scatter about the glass's.", "atoms_in_the_cell": {"Al": 9, "N": 13, "O": 50, "Si": 28}, "structure": {"method": "A learned potential's quench, last relaxed in r²SCAN+rVV10 by our DFT code.", "cubic_cell_side_angstrom": 10.94, "positions_angstrom": {"Al": [[5.63, 5.12, 9.63], [3.28, 5.74, 2.29], [4.52, 1.44, 2.62], [7.21, 2.88, 2.27], [8.34, 3.91, 10.29], [7.87, 0.9, 4.98], [9.47, 7.59, 0.75], [10.43, 9.56, 4.35], [6.55, 7.49, 10.25]], "N": [[5.08, 2.0, 7.88], [9.45, 2.48, 9.94], [9.27, 8.2, 4.73], [7.15, 2.51, 5.73], [2.54, 8.4, 7.4], [4.26, 2.83, 10.07], [4.6, 4.68, 8.17], [6.55, 0.08, 6.03], [3.08, 2.24, 1.74], [0.99, 10.3, 7.33], [5.06, 6.68, 6.19], [3.33, 10.49, 9.21], [6.63, 6.53, 8.57]], "O": [[7.62, 9.59, 3.35], [0.1, 7.52, 6.78], [5.71, 8.97, 7.4], [1.94, 6.22, 9.48], [8.48, 4.53, 7.33], [4.13, 4.73, 1.11], [9.68, 0.02, 5.36], [0.71, 2.33, 3.24], [8.62, 3.34, 1.17], [9.97, 3.1, 5.28], [8.7, 7.13, 7.28], [7.67, 1.2, 3.11], [7.58, 10.55, 0.93], [0.92, 1.35, 5.67], [5.0, 8.95, 4.82], [1.96, 4.61, 2.63], [1.04, 9.11, 4.99], [3.85, 10.61, 6.52], [4.85, 4.15, 5.5], [6.68, 3.52, 9.86], [6.1, 6.04, 0.1], [4.3, 7.3, 8.89], [2.48, 6.9, 1.23], [7.41, 1.56, 8.36], [5.64, 2.5, 1.45], [8.62, 7.4, 2.2], [10.01, 0.98, 1.2], [10.93, 10.07, 2.8], [4.16, 6.59, 3.56], [9.76, 5.66, 5.37], [10.91, 6.85, 0.27], [6.73, 7.18, 4.06], [9.91, 9.42, 0.56], [8.74, 5.49, 9.69], [8.19, 8.2, 10.53], [5.84, 9.06, 10.16], [5.81, 0.66, 10.23], [8.84, 10.71, 9.5], [0.5, 3.17, 0.88], [5.42, 10.89, 2.45], [2.69, 5.49, 6.65], [2.02, 8.43, 10.15], [9.92, 1.24, 7.6], [3.83, 10.05, 0.58], [6.77, 3.93, 3.53], [4.96, 2.06, 4.14], [0.16, 4.42, 7.28], [2.4, 3.1, 7.79], [1.24, 10.65, 0.41], [1.62, 3.73, 5.27]], "Si": [[10.85, 0.46, 6.54], [2.75, 10.16, 7.63], [8.95, 1.28, 8.88], [1.65, 3.12, 2.13], [0.55, 2.65, 4.79], [3.9, 3.16, 8.42], [4.33, 5.21, 6.58], [5.47, 7.41, 7.66], [6.42, 1.55, 6.93], [1.53, 6.93, 10.94], [6.98, 10.74, 2.43], [8.45, 9.82, 10.76], [5.77, 2.1, 9.47], [1.7, 4.21, 6.81], [4.19, 3.17, 0.8], [1.11, 8.73, 6.53], [8.18, 5.92, 8.2], [5.17, 7.32, 4.57], [10.02, 2.46, 0.59], [4.84, 10.3, 10.22], [2.49, 9.98, 10.62], [9.76, 4.36, 6.32], [5.94, 3.21, 4.73], [8.03, 7.99, 3.59], [2.72, 7.46, 8.76], [10.85, 10.56, 1.33], [9.67, 7.16, 5.97], [5.29, 9.9, 6.11]]}}, "density": {"method": "The volume that VASP's r²SCAN+rVV10 gave after the learned potential's quench.", "known_error": "It was 4% from the measured density (root mean square) in 45 oxide glasses and dense films.", "g_per_cm3": 2.55}, "thermal_conductivity": {"method": "Calculated by the harmonic theory of Allen and Feldman, in r²SCAN+rVV10 without spin, by our plane-wave PAW DFT code. That relaxed the cell's atoms again at its volume, to 0.003 eV/Å, and found its force constants by perturbation theory, at 500 eV and Γ. They were interpolated to 4×4×4 wavevectors, with the long-ranged forces of the Born charges. A mode's diffusivity sums its couplings to the others by the heat flux, and we gave that sum's delta function a Gaussian's standard deviation of 1.6 meV, which is four spacings of the lower half of the modes. The modes have Bose–Einstein statistics, and the structure is frozen at every temperature. Anharmonicity, the long free paths of sound waves, any electrons' heat and a film's interfaces are left out.", "known_error": "It usually reads low, and it failed its check on films. For about 55 bulk oxide glasses at room temperature, it gave a median 0.8 of the measured value, and 0.65 to 1.1 for eight in ten. About a quarter of those were measured as diffusivities, which we multiplied by our own heat capacities. For 19 oxide and nitride films the median was 0.8 too, but that range was 0.5 to 1.6, and it predicted the changes between one laboratory's films no better than assuming none. In–Zn and In–Ga–Zn oxides read 0.45 to 0.75, and no oxide of Hf or Zr could be checked. Other temperatures are nearly unchecked, and the cold values can be much lower still, as Si₃N₄'s was at 100 K.", "at_300_k_w_per_m_k": 0.988, "along_x_y_and_z_at_300_k_w_per_m_k": [1.02, 0.906, 1.04], "by_temperature_w_per_m_k": {"100 K": 0.446, "150 K": 0.649, "200 K": 0.797, "250 K": 0.906, "300 K": 0.988, "400 K": 1.1, "500 K": 1.17, "600 K": 1.22}}, "dielectric_response": {"method": "Perturbation theory in r²SCAN+rVV10 by our DFT code, on a shifted 2×2×2 mesh, with the ions' part from the harmonic modes at Γ. One soft mode can dominate that part in a cell.", "known_error": "These weren't themselves checked against measurements. In 356 oxide cells both constants were a median 2% above those of a method in VASP, whose static constant erred by about 25% against measured oxides. That one was 1.6 to 1.8 times too high for five of nine films with much La or Zr, and only 0.4 to 0.6 of the four highest measured constants, those of Nb₂O₅, SrTa₂O₆, LaLuO₃ and a bismuth borate.", "electronic_dielectric_constant": 2.6, "static_dielectric_constant": 5.5, "mean_born_charges_e": {"Al": 2.72, "N": -2.03, "O": -1.72, "Si": 3.14}}, "run_times": ["r²SCAN+rVV10 relaxation, perturbation theory with a field and Allen–Feldman sums in our DFT code (100 atoms): 349 s on 16 vCPUs (AMD EPYC)."]}